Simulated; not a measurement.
{"step": "SiCl3OC(CH3)(CHC(CH3)(O))* → acac* + SiCl3*", "abbreviations": {"acac": "acetylacetonate, C5H7O2"}, "face": "CoSi(100)", "about": "Part of a network of reactions for the thermal atomic layer deposition of CoSi on itself. The slab was cut from the crystal at rev-vdW-DF2's lattice (a = 4.419 Å), and is 7.5 Å thick, with its lowest 50% of atoms held and Co and Si outermost. In rev-vdW-DF2 it had the lowest surface energy, by only 1 to 3%, of 29 endings of 6 low-index faces that aren't polar, each in its smallest cell, at chemical potentials midway between those of the film's equilibria with its two neighbouring solids. In rev-vdW-DF2's tests of this slab with Cl, CO and an adatom, a finer k-mesh than the energies' moved an energy of adsorption by up to 0.008 eV (0.5%), a wider cell (where the site was the same) by 0.005 eV (0.3%), and more held layers by 0.01 eV (0.7%), where the percentages are of those energies' mean size. The clean slab has no moment in rev-vdW-DF2, but r²SCAN+rVV10 has a magnetic state that is 20 meV an atom lower, which isn't used.", "method": "Plane-wave PAW DFT in our DFT code. rev-vdW-DF2 made the structures and vibrations, from starts that learned potentials proposed, and r²SCAN+rVV10, optB88-vdW and RPBE are single points on those structures. optB88-vdW is close kin to rev-vdW-DF2, so their agreement shows little, and RPBE has no dispersion, so it binds large fragments too weakly. A star marks what is adsorbed. Each fragment is alone in its cell on a clean face, where a film that grows is crowded and rough. Energies are electronic, with no zero-point energy unless they say so. The slab is Co64Si64, with its lowest 64 atoms held, in a cell of 1.56 nm² by 25 Å, with a dipole correction. Its k-mesh is 2×2 shifted for structures and 2×2 shifted for energies, which are extrapolated from a Gaussian smearing of 0.2 eV. Each energy had a search for lower electronic states. rev-vdW-DF2's also tested for a magnet, and the other methods have spin only where it found one. Wavenumbers are with the slab held still, so by the reduced mass the stretch of a bond to one of its atoms is too low, by up to about half where that atom is much the lighter. Reactants and products are each at their lowest found, and apart, from runs that aren't among those timed here. For a metal complex that any cycle doses, a whole silane, H2, O2, O3 and N2O, that is only among the forms in which it lands from the gas. Free molecules and solids were relaxed in rev-vdW-DF2 too, in cells and meshes of their own, and each method has one cutoff for them and the slab. Atoms count as bonded within 1.22 times the sum of their covalent radii plus 0.1 Å, and hollows of different stacking aren't told apart.", "search": "The learned potential PET-MAD began 18 scans and 40 guesses with the bonds half made, and refined the lowest, which it also tried at 24 other places. Another learned potential climbed from 32 copies of the lowest tops. DFT tried 2 of the lowest paths, and a lower one may exist. Moves between sites and conformers are taken to be faster than the step. One calculator jumped between all these structures, which is the likely cause of any warning on its trajectory's energy.", "known_errors": ["Against 15 barriers of small molecules on Ru, Rh, Ir and NiAl, derived from measurements (three are those of functionals that match molecular beams, one of them RPBE), the mean absolute error was 0.41 eV (46% of the mean size) in rev-vdW-DF2, 0.50 (55%) in r²SCAN+rVV10, 0.35 (39%) in optB88-vdW and 0.16 (18%) in RPBE. On average rev-vdW-DF2 put the 7 from the gas 0.56 eV (77%) too low, the 5 splittings on the surface 0.29 eV (31%) too low and the 3 recombinations 0.28 eV (22%) too high. In rev-vdW-DF2, 29 differences between them of over 0.2 eV (0.87 on average) were 58% off, and 86% had the right sign. So rev-vdW-DF2 missed our pass mark (0.2 eV and 25%, with differences under 50% off and 85% right in sign). RPBE met it. Trends between faces are barely tested. No measured case had a halogen, a precursor or a large ligand, or was on Mo or a silicide.", "A random 162 steps were searched again on PET-MAD alone, about three times as hard and from another seed. In rev-vdW-DF2 its top was over 0.1 eV lower (about 14% of a typical barrier) in 24, and that much higher in 11. Only 10 of the lower ones were converged saddles that lead to the products, and those were at most 0.5 eV lower.", "As a test of the program alone, VASP made r²SCAN+rVV10 single points on the same structures for 1099 steps of smaller fragments without spin. Its barriers differed from our DFT code's by a mean 0.004 eV (0.6% of their mean size), and by at most 0.03."], "outcome": "On the lowest proposed path DFT couldn't converge this step's saddle, so the barrier is only an estimate, which may be too high or too low. The top is no stationary point: DFT relaxed it with its reacting coordinates held where PET-MAD's path was highest, and with springs on any other bond within the adsorbate that was about to part. ", "reaction_energy_eV": {"rev-vdW-DF2": -0.62, "r²SCAN+rVV10": -0.57, "optB88-vdW": -0.54, "RPBE": -0.77, "range": "0.23 eV, 37% of their mean size (0.08 eV without RPBE)", "signs": "agree"}, "in_rev-vdW-DF2": {"apart": {"SiCl3OC(CH3)(CHC(CH3)(O))*": "O to 1 Si; C to 1 Co (×2); Cl to 1 Co", "acac*": "O to 1 Si (×2); C to 1 Co (×2)", "SiCl3*": "Cl to 1 Co; Si to 1 Co"}, "at_the_top": {"bonds_to_the_slab_Å": {"C5–Co(s)": [2.08], "O6–Si(s)": [1.72], "C7–Co(s)": [2.05], "O14–Si(s)": [2.1], "Si15–Co(s)": [2.18], "Si15–Si(s)": [2.85], "Cl16–Co(s)": [2.34], "Cl18–Co(s)": [2.37]}, "own_bonds_Å": {"C1–C5": 1.51, "C5–O6": 1.41, "C5–C7": 1.47, "C7–C9": 1.44, "C9–C10": 1.49, "C9–O14": 1.3, "Si15–Cl16": 2.26, "Si15–Cl17": 2.08, "Si15–Cl18": 2.59}, "bader_charge_e": -1.53, "bader_charges_e": {"C1": 0.01, "C5": 0.38, "O6": -1.29, "C7": -0.13, "C9": 0.72, "C10": 0.02, "O14": -1.22, "Si15": 1.6, "Cl16": -0.64, "Cl17": -0.7, "Cl18": -0.56}, "work_function_eV": {"clean": 4.79, "with_it": 4.47}, "d_band_centre_of_the_bonded_atoms_when_clean_eV": -1.05, "largest_move_of_a_slab_atom_Å": 0.24, "structure_Å": "C1 0.00 0.00 2.41; H2 0.62 -0.90 2.42; H3 -0.28 0.27 3.44; H4 -0.95 -0.22 1.88; C5 0.67 1.22 1.80; O6 -0.25 2.28 1.80; C7 2.06 1.54 2.12; H8 2.24 2.55 2.51; C9 2.88 0.49 2.69; C10 3.68 0.77 3.92; H11 4.14 -0.14 4.31; H12 3.04 1.25 4.67; H13 4.47 1.49 3.66; O14 2.90 -0.70 2.18; Si15 4.32 -2.59 2.00; Cl16 2.55 -3.97 2.19; Cl17 4.96 -2.98 3.94; Cl18 6.04 -0.65 2.03; Co(s) 1.83 1.43 0.09; Si(s) -0.36 2.65 0.13; Si(s) 2.79 -0.62 0.09; Si(s) 5.99 -3.78 0.02; Co(s) 4.98 -1.64 0.16; Co(s) 1.89 -4.64 0.04"}}, "notes": ["SiCl3OC(CH3)(CHC(CH3)(O))* is taken as it lands from the gas, with no full bond from its Si to the slab. A form with one may be much lower, and may be the one in which it lands on another face.", "Whatever has over nine atoms other than H is in a wider cell than the rest. Each energy is taken against its own cell's clean slab.", "Another path has a saddle in rev-vdW-DF2, at +0.61 eV from this top."], "run_times": ["a search for a fragment's poses with the learned potential PET-MAD (146 atoms): 1,699 s on 16 vCPUs (AMD EPYC).", "a search for a step's saddles with the learned potential PET-MAD (146 atoms): 3,961 s on 16 vCPUs (AMD EPYC).", "rev-vdW-DF2 search for a saddle and its ends in our DFT code, with the learned potential PET-MAD choosing the steps, 2 runs (146 atoms): 1,356 to 9,432 s each on 16 vCPUs (AMD EPYC).", "rev-vdW-DF2 relaxation of a slab in our DFT code (128 atoms): 64 s on 16 vCPUs (AMD EPYC).", "rev-vdW-DF2 single point on a slab in our DFT code, with a search for lower electronic states, 3 runs (128 to 146 atoms): 55 to 1,975 s each on 16 vCPUs (AMD EPYC).", "r²SCAN+rVV10 single point on a slab in our DFT code, with a search for lower electronic states, 2 runs (128 to 146 atoms): 196 to 265 s each on 16 vCPUs (AMD EPYC).", "optB88-vdW single point on a slab in our DFT code, with a search for lower electronic states, 2 runs (128 to 146 atoms): 63 to 90 s each on 16 vCPUs (AMD EPYC).", "RPBE single point on a slab in our DFT code, with a search for lower electronic states, 2 runs (128 to 146 atoms): 44 to 74 s each on 16 vCPUs (AMD EPYC).", "searches for saddles and their ends with a learned potential, and not DFT (146 atoms): 30 s on one shared H100.", "rev-vdW-DF2 force constants of an adsorbate by finite differences in our DFT code, 3 runs (146 atoms): 1,309 to 1,843 s each on 16 vCPUs (AMD EPYC)."]}